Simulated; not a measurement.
{"formula": "Li3YSc2Te6", "space_group": "C2/m", "property": "effective masses", "method": {"name": "r²SCAN+rVV10 without spin–orbit coupling or phonons, as the bare bands' conductivity masses, averaged over each edge's carriers at 300 K", "program": "The DFT code and BoltzTraP2 26.3.1", "known_error": "In our tests against HSE06 with spin–orbit coupling, r²SCAN's mean masses were 8% off for the electrons of 12 semiconductors and 13% off for the holes of nine, which were mostly too light."}, "notes": ["A carrier's mass is the harmonic mean over directions.", "The distance to the next band is the least at one k-point, among the states within 0.1 eV of the edge.", "Spin–orbit coupling on its heavy atoms can change the masses markedly.", "Coordinates of k are in the reciprocal axes of the conventional cell.", "The remaining notes are on the crystal's structure and ground state.", "Without spin–orbit coupling, a narrow gap in r²SCAN+rVV10 of a compound of Sb, Te, Hg or Tl can be too wide as well as too narrow.", "With spin–orbit coupling a gap in r²SCAN+rVV10 is usually too narrow, so it needn't be nearer the real one than the gap without."], "values": {"electron_mass_mₑ": 0.52, "electron_masses_by_direction_mₑ": {"along b": 0.46, "at 4° from a": 0.48, "at 4° from the normal to the ab plane": 0.7}, "electron_density_of_states_mass_mₑ": 1.3, "effective_density_of_conduction_states_at_300_K_per_cm3": 3.8e+19, "conduction_bottom_at": "zone-boundary point k = (0, 1, 0)", "distance_to_the_next_conduction_band_eV": 0.23, "hole_mass_mₑ": 0.45, "hole_masses_by_direction_mₑ": {"along a": 0.33, "along b": 0.33, "normal to the ab plane": 1.8}, "hole_density_of_states_mass_mₑ": 1.1, "effective_density_of_valence_states_at_300_K_per_cm3": 2.7e+19, "valence_top_at": "Γ", "distance_to_the_next_valence_band_eV": 0.0}, "structure": {"cell": {"a": 7.286, "b": 12.622, "c": 7.369, "beta": 109.28}, "sites": [["Li", "2a", 0, 0, 0], ["Li", "4g", 0, 0.3362, 0], ["Y", "2d", 0, 0.5, 0.5], ["Sc", "4h", 0, 0.1671, 0.5], ["Te", "4i", 0.2375, 0, 0.7479], ["Te", "8j", 0.2448, 0.1726, 0.2528]], "relaxed_in": "r²SCAN+rVV10", "starting_structure": "a calculated one from the Alexandria database"}, "ground_state": {"method": "r²SCAN+rVV10", "program": "dft", "energy_above_hull_meV_per_atom": 15, "magnetic_order": "none"}, "notes_on_the_results": {"notes": ["Two bands meet at the valence top, to within 5 meV."]}, "run_times": {"this_property": ["r²SCAN+rVV10 single point with band energies, 6 runs (12 atoms, 40 k-points): from 9 s (bands at 63 k-points) to 24 s (bands at 320 k-points) on 16 vCPUs (Intel Xeon), summing to 1.7 min.", "BoltzTraP2, band interpolation and Boltzmann transport (12 atoms, 6 bands, 700 irreducible k-points): 25 s on 4 vCPUs (Intel Xeon).", "Together these used 29 vCPU-minutes."]}}